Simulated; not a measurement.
{"material": "amorphous Ga₀.₈Si₀.₂O₁.₁₆N₀.₂₉ on GaAs", "family": "amorphous insulators on silicon, germanium and other cubic channels", "design": {"channel": "GaAs", "host": "Ga", "guest": "Si", "share": 0.2, "nitrogen": 0.2}, "what": "one cell of amorphous Ga₀.₈Si₀.₂O₁.₁₆N₀.₂₉", "formula": "Ga41N15O59Si10", "method": "Quenched from the melt with the learned potential PET-MAD, which also gave the vibrations, and relaxed with its cell in r²SCAN (our DFT code). The gap with vibrations is from one snapshot, so its difference from the gap at rest is noisy. A gap is at Γ. It passes over one filled level for every 20 anions, and up to as many empty ones that are spread over fewer than ten atoms. The optical permittivity is from r²SCAN in VASP.", "check_against_measurements": {"summary": "This method failed its check, against internal photoemission from one group on 12 channels and photoemission from seven groups on silicon. Between channels, a change in the insulator's conduction edge over the channel's valence edge was 0.68 eV off (root mean square), where 0.5 was allowed and predicting no change gives 0.70. A change of insulator was 0.69 eV off for electrons, against 0.64, and 0.87 for holes, against 0.92. Without silica, both were about twice as far off as predicting no change. Against internal photoemission, the conduction edges of insulators other than silica lay 0.5 eV too low on silicon, on average, and 0.5 eV too high on germanium. Barriers for holes were 0.7 eV too high on average, and Al₂O₃'s and HfO₂'s on silicon 0.9 to 2.3 eV too high. Nine of the alloy channels weren't compared, SiGe among them. The channel's gap, which the barrier for electrons subtracts, is unchecked, as are the density, the permittivity and the bonds.", "properties": {}}, "caveats": ["By our own rule, a cell is partly crystallised if its cations' strongest Bragg peak is over half a perfect crystal's. Glassy ones have 0.15 to 0.4 of it, and some lie between.", "The hybrid's gaps of these glasses can miss those of real films by about 2 eV either way. Silica's is 9.9 eV against a measured 8.9 (Afanas'ev and Stesmans, 2000)."], "quench_ps": 14.4, "partly_crystallised": false, "density_g_cm3": 4.248, "optical_permittivity_zz": 3.359, "gap_ev": {"r2scan": 2.332, "hse06": 3.328, "dielectric_dependent_pbe0": 4.499, "dielectric_dependent_pbe0_with_vibrations": 4.343}, "cations": {"Ga": {"anions_around": 4.098, "median_bond_angstrom": 1.878}, "Si": {"anions_around": 4.0, "median_bond_angstrom": 1.659}}, "largest_force_left_ev_angstrom": 0.033, "structure_from_learned_potential": {"lattice_angstrom": [[11.925, 0.0, 0.0], [0.0, 11.925, 0.0], [0.0, 0.0, 11.925]], "sites_fractional": [["O", 0.3387, 0.6018, 0.188], ["O", 0.1779, 0.0686, 0.5777], ["O", 0.4746, 0.7988, 0.635], ["O", 0.4948, 0.2393, 0.6713], ["Ga", 0.126, 0.2437, 0.7297], ["Si", 0.9435, 0.0356, 0.3681], ["Ga", 0.9881, 0.461, 0.6482], ["Ga", 0.6522, 0.2239, 0.258], ["O", 0.3948, 0.4321, 0.808], ["O", 0.253, 0.8746, 0.642], ["Ga", 0.8647, 0.7772, 0.9671], ["Si", 0.0105, 0.6585, 0.5397], ["Si", 0.7276, 0.1543, 0.491], ["O", 0.5708, 0.4742, 0.5848], ["O", 0.1483, 0.321, 0.4273], ["O", 0.9119, 0.3761, 0.7596], ["O", 0.5472, 0.4371, 0.362], ["Ga", 0.7916, 0.4037, 0.4242], ["Ga", 0.2001, 0.5987, 0.2668], ["Ga", 0.2085, 0.3453, 0.2846], ["O", 0.9908, 0.9311, 0.7001], ["Ga", 0.9605, 0.3367, 0.9012], ["Ga", 0.0471, 0.1184, 0.9301], ["Ga", 0.0214, 0.4216, 0.4026], ["N", 0.1391, 0.0158, 0.8569], ["Ga", 0.7806, 0.1049, 0.9259], ["Ga", 0.5683, 0.3577, 0.1001], ["Ga", 0.6318, 0.9497, 0.3629], ["N", 0.4908, 0.2748, 0.2179], ["O", 0.0437, 0.0766, 0.0798], ["O", 0.4883, 0.8809, 0.3878], ["N", 0.9107, 0.3841, 0.5262], ["O", 0.8433, 0.1014, 0.4401], ["Ga", 0.8841, 0.2677, 0.6394], ["O", 0.3443, 0.452, 0.573], ["Si", 0.2708, 0.9762, 0.5551], ["O", 0.1252, 0.5211, 0.8363], ["O", 0.9088, 0.7018, 0.465], ["Ga", 0.4671, 0.3937, 0.6623], ["Si", 0.593, 0.835, 0.9606], ["O", 0.2514, 0.8666, 0.0213], ["N", 0.7981, 0.0356, 0.0553], ["O", 0.2808, 0.6449, 0.683], ["Ga", 0.639, 0.2352, 0.7335], ["Ga", 0.6755, 0.9834, 0.1274], ["Ga", 0.3799, 0.133, 0.6929], ["Ga", 0.1225, 0.1042, 0.2115], ["O", 0.2292, 0.2206, 0.1983], ["Ga", 0.8524, 0.3744, 0.1533], ["O", 0.2722, 0.2452, 0.6761], ["O", 0.1024, 0.2619, 0.8821], ["O", 0.3687, 0.0926, 0.0388], ["O", 0.4281, 0.2648, 0.4447], ["O", 0.2568, 0.9087, 0.4341], ["O", 0.7101, 0.5481, 0.434], ["O", 0.3498, 0.8094, 0.2334], ["N", 0.5217, 0.4735, 0.0073], ["O", 0.1164, 0.4686, 0.264], ["Ga", 0.279, 0.0057, 0.9298], ["O", 0.4045, 0.081, 0.3109], ["Ga", 0.3418, 0.6053, 0.5351], ["Ga", 0.5014, 0.1021, 0.9354], ["Ga", 0.4553, 0.5979, 0.0712], ["O", 0.591, 0.8545, 0.8287], ["O", 0.0047, 0.1734, 0.6599], ["O", 0.0675, 0.5476, 0.4824], ["O", 0.2154, 0.9834, 0.2246], ["Ga", 0.9477, 0.7866, 0.2459], ["O", 0.1039, 0.7541, 0.5458], ["O", 0.8117, 0.694, 0.2559], ["O", 0.337, 0.4173, 0.3155], ["N", 0.7109, 0.3178, 0.1482], ["N", 0.912, 0.9404, 0.2681], ["O", 0.8914, 0.4127, 0.3006], ["Ga", 0.3372, 0.7598, 0.9567], ["O", 0.9496, 0.3851, 0.0423], ["N", 0.123, 0.7765, 0.8058], ["O", 0.9425, 0.9008, 0.9035], ["Ga", 0.0357, 0.6469, 0.825], ["Ga", 0.4297, 0.6839, 0.2933], ["O", 0.3449, 0.8098, 0.8136], ["O", 0.6565, 0.8699, 0.2302], ["Ga", 0.4718, 0.1151, 0.4584], ["O", 0.6363, 0.0752, 0.2445], ["O", 0.1205, 0.3832, 0.6545], ["N", 0.3955, 0.0376, 0.5702], ["O", 0.9059, 0.1812, 0.8889], ["Si", 0.4487, 0.3464, 0.3381], ["Ga", 0.685, 0.7315, 0.1656], ["Ga", 0.3791, 0.1614, 0.1785], ["O", 0.0166, 0.1393, 0.313], ["Ga", 0.4673, 0.8977, 0.7484], ["Ga", 0.9262, 0.9721, 0.1125], ["Ga", 0.3581, 0.9376, 0.3164], ["Ga", 0.1646, 0.7856, 0.4117], ["O", 0.5538, 0.648, 0.1964], ["O", 0.7069, 0.2702, 0.4043], ["N", 0.1121, 0.7442, 0.2624], ["Ga", 0.2735, 0.5367, 0.8259], ["Ga", 0.0325, 0.0293, 0.5977], ["O", 0.91, 0.6485, 0.9038], ["N", 0.6207, 0.0671, 0.4693], ["Ga", 0.2056, 0.8406, 0.168], ["N", 0.4065, 0.0369, 0.8214], ["N", 0.4838, 0.6401, 0.4489], ["O", 0.5641, 0.9665, 0.0138], ["Si", 0.574, 0.5259, 0.4612], ["O", 0.3257, 0.6087, 0.9546], ["Ga", 0.772, 0.6952, 0.4073], ["Si", 0.5014, 0.3895, 0.8947], ["O", 0.4951, 0.2662, 0.961], ["O", 0.9548, 0.8137, 0.0932], ["O", 0.6479, 0.1359, 0.8568], ["Ga", 0.5363, 0.7874, 0.5032], ["O", 0.2674, 0.657, 0.4062], ["O", 0.4857, 0.7535, 0.0051], ["Ga", 0.2336, 0.3448, 0.554], ["Si", 0.2408, 0.7734, 0.7272], ["Si", 0.0495, 0.9037, 0.8181], ["O", 0.9773, 0.6138, 0.6673], ["N", 0.7448, 0.2049, 0.6245], ["O", 0.683, 0.8088, 0.4554], ["O", 0.0094, 0.9658, 0.4626], ["O", 0.598, 0.377, 0.7972], ["N", 0.7114, 0.7804, 0.018]]}, "structure_after_r2scan": {"lattice_angstrom": [[11.861, 0.184, 0.06], [0.184, 11.891, -0.007], [0.06, -0.007, 11.903]], "sites_fractional": [["O", 0.3307, 0.6009, 0.1842], ["O", 0.1807, 0.0781, 0.5578], ["O", 0.4726, 0.7996, 0.6343], ["O", 0.4953, 0.2398, 0.6795], ["Ga", 0.1237, 0.2494, 0.7336], ["Si", 0.9465, 0.0299, 0.3679], ["Ga", 0.9789, 0.465, 0.6467], ["Ga", 0.6573, 0.2158, 0.2578], ["O", 0.4036, 0.4346, 0.8052], ["O", 0.2447, 0.8887, 0.6477], ["Ga", 0.8632, 0.7827, 0.964], ["Si", 0.0168, 0.6589, 0.5347], ["Si", 0.7346, 0.1462, 0.4965], ["O", 0.5725, 0.4654, 0.5851], ["O", 0.1497, 0.3201, 0.4253], ["O", 0.9042, 0.3803, 0.7588], ["O", 0.5534, 0.4315, 0.3634], ["Ga", 0.7914, 0.3959, 0.4222], ["Ga", 0.1921, 0.6067, 0.2746], ["Ga", 0.213, 0.3517, 0.2841], ["O", 0.9933, 0.9382, 0.6913], ["Ga", 0.9488, 0.3394, 0.9008], ["Ga", 0.0425, 0.1226, 0.9327], ["Ga", 0.0208, 0.4211, 0.4012], ["N", 0.1343, 0.0187, 0.8568], ["Ga", 0.7793, 0.0967, 0.9238], ["Ga", 0.5674, 0.3543, 0.1019], ["Ga", 0.6394, 0.9417, 0.365], ["N", 0.4934, 0.2702, 0.2195], ["O", 0.0396, 0.082, 0.0836], ["O", 0.4926, 0.8859, 0.3927], ["N", 0.9093, 0.385, 0.5252], ["O", 0.8591, 0.0877, 0.4629], ["Ga", 0.8829, 0.2704, 0.6391], ["O", 0.339, 0.4522, 0.5729], ["Si", 0.2762, 0.9801, 0.5536], ["O", 0.1313, 0.5254, 0.8322], ["O", 0.9159, 0.7047, 0.4564], ["Ga", 0.4619, 0.3909, 0.6563], ["Si", 0.5904, 0.8324, 0.9598], ["O", 0.2492, 0.8705, 0.0231], ["N", 0.7929, 0.036, 0.0582], ["O", 0.2843, 0.6515, 0.6807], ["Ga", 0.6414, 0.233, 0.738], ["Ga", 0.6722, 0.9757, 0.127], ["Ga", 0.3816, 0.1353, 0.6954], ["Ga", 0.1232, 0.1096, 0.2123], ["O", 0.2283, 0.2236, 0.1994], ["Ga", 0.8491, 0.3746, 0.1537], ["O", 0.2698, 0.2467, 0.6772], ["O", 0.0946, 0.2658, 0.8849], ["O", 0.3652, 0.0938, 0.0408], ["O", 0.44, 0.2618, 0.4497], ["O", 0.2651, 0.9034, 0.4386], ["O", 0.7127, 0.5434, 0.4353], ["O", 0.3538, 0.8091, 0.2315], ["N", 0.522, 0.4712, 0.009], ["O", 0.1152, 0.4736, 0.2645], ["Ga", 0.2763, 0.0071, 0.929], ["O", 0.402, 0.0803, 0.3138], ["Ga", 0.3386, 0.6067, 0.5316], ["Ga", 0.4985, 0.101, 0.936], ["Ga", 0.451, 0.5961, 0.0725], ["O", 0.5903, 0.8531, 0.8279], ["O", 0.0069, 0.1767, 0.6618], ["O", 0.071, 0.5438, 0.4806], ["O", 0.2104, 0.9832, 0.2337], ["Ga", 0.9429, 0.7837, 0.2401], ["O", 0.1113, 0.7508, 0.541], ["O", 0.8134, 0.6868, 0.2513], ["O", 0.3416, 0.4161, 0.321], ["N", 0.7116, 0.3135, 0.1503], ["N", 0.9044, 0.9388, 0.2713], ["O", 0.8916, 0.41, 0.2994], ["Ga", 0.3363, 0.762, 0.9557], ["O", 0.9406, 0.3954, 0.0391], ["N", 0.121, 0.7811, 0.803], ["O", 0.9325, 0.9074, 0.8929], ["Ga", 0.0381, 0.6506, 0.8196], ["Ga", 0.4185, 0.6738, 0.297], ["O", 0.3424, 0.8156, 0.8138], ["O", 0.6574, 0.8623, 0.2302], ["Ga", 0.4781, 0.1082, 0.458], ["O", 0.6359, 0.0684, 0.2468], ["O", 0.1131, 0.3853, 0.6544], ["N", 0.401, 0.037, 0.5744], ["O", 0.8985, 0.1841, 0.8931], ["Si", 0.4543, 0.3422, 0.3414], ["Ga", 0.6803, 0.723, 0.1638], ["Ga", 0.3803, 0.161, 0.1808], ["O", 0.0115, 0.1368, 0.3147], ["Ga", 0.4669, 0.8991, 0.7473], ["Ga", 0.9235, 0.9773, 0.1169], ["Ga", 0.3619, 0.9349, 0.3176], ["Ga", 0.1292, 0.8311, 0.4127], ["O", 0.5497, 0.6422, 0.1972], ["O", 0.7205, 0.2571, 0.4018], ["N", 0.1074, 0.7545, 0.2676], ["Ga", 0.2794, 0.541, 0.8231], ["Ga", 0.0393, 0.0369, 0.5927], ["O", 0.912, 0.6533, 0.9002], ["N", 0.6302, 0.0605, 0.4712], ["Ga", 0.2079, 0.842, 0.1712], ["N", 0.4039, 0.0382, 0.8232], ["N", 0.486, 0.6372, 0.4515], ["O", 0.5611, 0.9644, 0.0145], ["Si", 0.5761, 0.5219, 0.4629], ["O", 0.326, 0.6114, 0.9522], ["Ga", 0.7766, 0.6866, 0.4043], ["Si", 0.5078, 0.3883, 0.895], ["O", 0.4946, 0.2643, 0.9608], ["O", 0.9529, 0.8196, 0.0889], ["O", 0.6463, 0.1251, 0.8539], ["Ga", 0.5365, 0.7833, 0.5022], ["O", 0.2767, 0.6511, 0.3977], ["O", 0.4844, 0.7529, 0.0042], ["Ga", 0.2281, 0.3473, 0.5545], ["Si", 0.2409, 0.7801, 0.7255], ["Si", 0.0459, 0.9094, 0.813], ["O", 0.9773, 0.6186, 0.6628], ["N", 0.7464, 0.2045, 0.6261], ["O", 0.6856, 0.8006, 0.4554], ["O", 0.0287, 0.9555, 0.453], ["O", 0.6126, 0.3717, 0.807], ["N", 0.7101, 0.7782, 0.0177]]}, "run_times": ["r²SCAN and HSE06 on the channel's crystal in our DFT code (8 atoms): 46 s on 16 vCPUs (Intel Xeon).", "melt, quench and vibrations of the glass with PET-MAD, 6 runs (125 atoms): 1,916 to 2,799 s each on 4 vCPUs (AMD EPYC).", "r²SCAN relaxation of the glass in our DFT code, 6 runs (125 atoms): 270 to 774 s each on 16 vCPUs (AMD EPYC, Intel Xeon).", "levels of the glass in our DFT code, once with HSE06 and twice with dielectric-dependent PBE0, 6 runs (125 atoms): 382 to 780 s each on 16 vCPUs (AMD EPYC).", "melt and quench of the insulator on the channel with PET-MAD, 10 runs (258 atoms): 721 to 1,705 s each on 16 vCPUs (AMD EPYC, Intel Xeon).", "r²SCAN relaxation of the stack in our DFT code, 10 runs (258 atoms): 354 to 701 s each on 16 vCPUs (AMD EPYC, Intel Xeon)."]}